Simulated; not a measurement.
{"formula": "PdSn4S3", "space_group": "Pm", "property": "lattice thermal conductivity", "of": {"temperature_K": 300}, "method": {"name": "harmonic phonons by finite displacements in r²SCAN+rVV10", "program": "Our DFT code for the forces and phonopy 4.13 for the interpolation, with our own scripts for the force constants and sums", "known_error": "In our tests of r²SCAN, 11 of 136 crystals with a measured structure had an imaginary mode, and in 7 crystals whose lowest mode was at 20i to 73i cm⁻¹, VASP's lay within 9 cm⁻¹ of it."}, "notes": ["The electrons are smeared by 0.15 eV, which weakens any anomaly that comes from the Fermi surface.", "In a metal an imaginary mode can depend on the functional: in our test on a compound without moments, one of about 70i cm⁻¹ in r²SCAN was a real 75 in PBEsol.", "The k-points can move a metal's low modes far: in our tests a denser mesh raised one by half in one metal, and made a large imaginary one real in another.", "Wavevectors q are in the reciprocal axes of the conventional cell.", "The values leave out spin–orbit coupling."], "caution": "Some of these results are doubtful; see the notes after them.", "structure": {"cell": {"a": 4.097, "b": 3.881, "c": 11.71, "beta": 101.04}, "sites": [["Pd", "1a", 0, 0, 0], ["Sn", "1a", 0.146, 0, 0.2334], ["Sn", "1a", 0.8175, 0, 0.765], ["Sn", "1b", 0.1858, 0.5, 0.4969], ["Sn", "1b", 0.5079, 0.5, 0.0213], ["S", "1a", 0.7698, 0, 0.5434], ["S", "1b", 0.3684, 0.5, 0.7275], ["S", "1b", 0.6097, 0.5, 0.2469]], "relaxed_in": "r²SCAN+rVV10", "starting_structure": "a calculated one from the Open Quantum Materials Database"}, "values": {"conductivity_W_per_m_K": null}, "ground_state": {"method": "r²SCAN+rVV10", "program": "our DFT code", "energy_above_hull_meV_per_atom": 87, "magnetic_order": "none"}, "notes_on_the_results": {"notes": ["No conductivity was calculated, since the Boltzmann equation needs every phonon to be real.", "The imaginary modes weren't calculated again with more k-points, although too few can make one where the bands are steep.", "There are imaginary modes at 2 of the 8 wavevectors that were calculated. The lowest calculated mode is 43i cm⁻¹ at q = (1/2, 1/2, 0). It has 48% of its kinetic energy on Sn and 46% on Pd. So the crystal, as calculated, would distort at 0 K, unless zero-point motion prevents it. Heat can make such a structure stable, which harmonic phonons can't show."]}, "run_times": {"this_property": ["Our DFT code, r²SCAN+rVV10 single point, 129 runs: from 17 s (8 atoms, 576 k-points) to 81 s (16 atoms, 288 k-points) on 16 vCPUs, summing to 91 min.", "phonopy, phonon spectrum and thermal properties from given force constants (8 atoms): 2 s on 4 vCPUs (AMD EPYC).", "phonopy, phonon density of states from given force constants (8 atoms): 2 s on 4 vCPUs (AMD EPYC).", "Together these used 24 vCPU-hours."]}}